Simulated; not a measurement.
{"formula": "La6SiP2Se3", "space_group": "C2/m", "property": "surface energy and work function", "of": {"face": "(0 0 1)", "terminations": ["P, with La at 0.76 Å, Se at 1.38 Å, La at 2.01 Å and P at 2.77 Å beneath it as cut", "La, with Se at 0.64 Å, La at 1.29 Å and Si at 2.06 Å beneath it as cut"]}, "method": {"name": "r²SCAN+rVV10 on a slab", "program": "dft", "known_error": "In our r²SCAN tests, work functions were 0.2 eV too low on average and up to 0.7 (37 faces of 16 crystals), and five elements' mean surface energies within 21% of measurement; compounds' are untested."}, "notes": ["The surface stress is rough: in our test on one face of a metal, it went from 0.8 to 1.9 N/m with the mesh and the thickness.", "The cut breaks 9.9 La–Se (3.10 to 3.11 Å) and 7.4 La–P (3.00 to 3.02 Å) bonds per nm², for the two new faces together.", "The slab's two sides differ, so its energy and stress are their means, and any pair of numbers is in the order of the terminations.", "The slab is bare and stoichiometric. A learned potential (PET-OMat) chose its cut and starting positions, from which r²SCAN+rVV10 relaxed it, with its middle held. A reconstruction may have been missed, and no other thickness was tried."], "values": {"mean_surface_energy_J_per_m2": 1.42, "work_function_eV": [4.2, 2.76], "mean_tensile_surface_stress_averaged_over_directions_N_per_m": 0.0, "outer_atoms_move_out_from_slab_middle_A": [{"P": -0.2}, {"La": -0.16}]}, "structure": {"cell": {"a": 18.854, "b": 4.302, "c": 8.662, "beta": 103.8}, "sites": [["La", "4i", 0.1639, 0, 0.0916], ["La", "4i", 0.17, 0, 0.5745], ["La", "4i", 0.4969, 0, 0.7557], ["Si", "2a", 0, 0, 0], ["P", "4i", 0.3321, 0, 0.6646], ["Se", "2c", 0, 0, 0.5], ["Se", "4i", 0.333, 0, 0.168]], "relaxed_in": "r²SCAN+rVV10", "starting_structure": "a calculated one from the Alexandria database", "slab": {"atoms": 24, "thickness_A": 16.8, "surface_cell": {"a": 4.3, "b": 9.67, "gamma": 77.1}}}, "ground_state": {"method": "r²SCAN+rVV10", "program": "dft", "energy_above_hull_meV_per_atom": 7, "magnetic_order": "none"}, "notes_on_the_results": {"notes": ["Another cut of this face gives 1.36 J/m², as the mean of its two sides.", "Another cut of this face gives 1.43 J/m²."]}, "run_times": {"this_property": ["The learned potential PET-OMat, first guess at the structure, which DFT may not use (12 atoms): 11 s on 4 vCPUs (AMD EPYC).", "The learned potential PET-OMat, screening and relaxations of candidate slabs, 3 runs (at most 112 atoms): from 30 s (1 face) to 3.1 min (17 faces) on 16 vCPUs, summing to 4.2 min.", "r²SCAN+rVV10 relaxation in a fixed cell, 5 runs (cell with vacuum): from 20 s (24 atoms, 45 k-points, 4 steps) to 2.6 min (48 atoms, 20 k-points, 6 steps) on 16 vCPUs, summing to 7.8 min.", "r²SCAN+rVV10 single point, 9 runs: from 26 s (24 atoms, 91 k-points, cell with vacuum) to 4.7 min (48 atoms, 42 k-points, cell with vacuum) on 16 vCPUs, summing to 17 min.", "Together these used 7.6 vCPU-hours.", "These runs were for 5 cuts of its faces together."]}}